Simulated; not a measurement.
{"formula": "SrGe4O9", "space_group": "P321", "property": "elastic stiffness", "method": {"name": "r²SCAN, from the stresses under strains of about 1% with the atoms relaxed, at 0 K", "program": "dft", "known_error": "In our tests of r²SCAN on semiconductors and insulators without moments, the bulk modulus was typically 6% from the measured one (167 crystals), and the shear modulus 4%, mostly too high (57)."}, "notes": ["The constants are the independent ones, in Voigt's notation, with x along a and y in the plane of a and b.", "The first three moduli are a polycrystal's, as Hill's means of Reuss's and Voigt's bounds, and they give the sound speeds and the Debye temperature. The hydrostatic bulk modulus is a single crystal's, in the limit of zero pressure. The minimum conductivity is Cahill's estimate of what vibrations alone would carry in the same solid fully disordered, at high temperature, and isn't the crystal's.", "An elastically stable crystal can still have unstable vibrations.", "The remaining notes are on the crystal's structure and ground state.", "The gap in r²SCAN is typically 20 to 30% too narrow, by our tests."], "structure": {"cell": {"a": 11.377, "c": 4.77}, "sites": [["Sr", "3e", 0.3273, 0, 0], ["Ge", "1a", 0, 0, 0], ["Ge", "2d", "1/3", "2/3", 0.1075], ["Ge", "3f", 0.8204, 0, 0.5], ["Ge", "6g", 0.1499, 0.6591, 0.6007], ["O", "3f", 0.5112, 0, 0.5], ["O", "6g", 0.0608, 0.1545, 0.237], ["O", "6g", 0.1102, 0.7851, 0.7056], ["O", "6g", 0.1799, 0.5776, 0.8785], ["O", "6g", 0.2498, 0.5105, 0.3285]], "relaxed_in": "r²SCAN", "starting_structure": "a measured one from the Crystallography Open Database"}, "values": {"bulk_modulus_GPa": 99.5, "shear_modulus_GPa": 43.6, "young_modulus_GPa": 114, "poisson_ratio": 0.31, "elastically_stable": true, "elastic_constants_GPa": {"C11": 147, "C12": 71.6, "C13": 64.7, "C33": 208, "C44": 43.2, "C14": 5.8}, "density_g_per_cm3": 4.87, "hydrostatic_bulk_modulus_GPa": 98.6, "bulk_modulus_bounds_GPa": [98.6, 100], "shear_modulus_bounds_GPa": [42.4, 44.8], "universal_anisotropy_index": 0.3, "bulk_over_shear_modulus": 2.28, "young_moduli_along_x_y_z_GPa": [104, 104, 170], "linear_compressibilities_along_x_y_z_per_TPa": [3.87, 3.87, 2.39], "longitudinal_sound_speed_km_per_s": 5.69, "transverse_sound_speed_km_per_s": 2.99, "mean_sound_speed_km_per_s": 3.35, "debye_temperature_K": 427, "minimum_lattice_thermal_conductivity_W_per_m_K": 1.2}, "ground_state": {"method": "r²SCAN", "program": "dft", "energy_above_hull_meV_per_atom": 0, "magnetic_order": "none"}, "run_times": {"this_property": ["r²SCAN relaxation in a fixed cell for the elastic constants, 2 runs (42 atoms, 45 k-points): 2.3 min (7 steps) and 2.9 min (8 steps) on 16 vCPUs (AMD EPYC).", "r²SCAN relaxation in a fixed cell for the elastic constants, 3 runs (42 atoms, 45 k-points): from 7 s (3 steps) to 18 s (7 steps) on one H100 GPU, summing to 42 s.", "Together these used 83 vCPU-minutes and 42 s of an H100."]}}